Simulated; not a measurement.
{"subject": "Diffusion of one Mo adatom on Al(111) with Ir in a quarter of its top layer", "series": ["Adatoms on Al(111) with Ir in a quarter of its top layer, in which the adatom changes", "Mo adatoms on Al(111), with a solute in a quarter of its top layer, in which the solute changes"], "substrate": "The cell has Al₆₀Ir₄ and one adatom, in 11.28 × 11.28 Å at 60°, and is 22.4 Å high. It was cut from the fcc crystal (a = 3.990 Å in r²SCAN+rVV10), with close-packed rows along x, and its lowest 32 atoms are held. The added element's arrangement is a chosen model, p(2×2), and wasn't compared with others, such as mixed, clustered or misfitted ones. The clean slab was relaxed in each semilocal method, also from one random shake, which found nothing lower by over 0.02 eV. No other reconstruction was tried, whatever the real face does.", "method": {"r²SCAN+rVV10": "Plane-wave PAW in the DFT code, with a cutoff of 570 eV (the middle of a smooth one), 3 × 3 k-points centred on Γ, Gaussian smearing of 0.15 eV extrapolated to zero, and a dipole correction. Spin is collinear, with a free moment. Each site and saddle is converged to 0.03 eV/Å on DFT's own forces, and each saddle's DFT curvature along its path is negative or nearly zero, unless a doubt says otherwise. Forces had an SCF tolerance of 1e-6 eV an atom, which is looser than the default. Each energy had the default, and the program's search for lower electronic states.", "PBEsol": "Converged in the same way at its own lattice constant (+0.6%), with a cutoff of 420 eV. Its points began at r²SCAN+rVV10's, and it had no search of its own for other sites or paths.", "RPBE": "Converged in the same way at its own lattice constant (+1.9%), with a cutoff of 420 eV. Its points began at r²SCAN+rVV10's, and it had no search of its own for other sites or paths.", "search": "The learned potential PET-MAD-S v1.6.0 and then PET-OMat-S v1.0.0, corrected to this case's 12 r²SCAN+rVV10 points, proposed the structures. From 9 unlike places it found 0 sites and traced 0 paths between sites. Exchange with the surface's atoms isn't covered. Every energy here is DFT's, but which sites a saddle joins, and the stability of each point in other directions, rest on that corrected potential.", "left_out": "The energies have no zero-point or thermal part, and no spin–orbit coupling. The cell is neutral, and the surface has no defects but those named."}, "known_errors": ["No measurement on a strained, capped, alloyed or partly covered metal was compared. Against 87 measured barriers on flat faces, mostly of metals, r²SCAN+rVV10's median error is 26% (0.08 eV), more often too high than too low, which misses our mark of 20%. Between cases that share an adatom or a substrate and differ by over 0.1 eV, it has the right order in 169 of 186 pairs, with a mean error of 47% of the mean difference. The measurements have errors too, and those of different laboratories sometimes differ severalfold. On the 67 that all three have, the median errors are 25% in r²SCAN+rVV10, 26% in PBEsol and 19% in RPBE.", "Against 26 measured adsorption energies of metal atoms, nearly all on metals, r²SCAN+rVV10's median error is 26% (0.53 eV; always guessing the measured median gives 15%), and it binds too strongly in 21. That misses our mark of 10%.", "A harder search from other starts, begun on another potential, was made for 24 random cases of this sort. It changed none of 31 barriers by over 0.03 eV, and 2 more had a value in only one of the searches. Rearranged structures are only met by chance, and it met one over 0.1 eV below the usual search's lowest in 1 of those cases. In one its lowest site was 1.6 eV (20%) higher.", "In 15 random cases on flat metals, two more layers with a finer k-mesh and more vacuum changed barriers by a mean of 0.01 eV (2% of their mean size) and at most 0.03 eV, and adsorption energies by a mean of 0.04 eV (1% or less of their mean size) and at most 0.14 eV. In 1 case the larger cell gave no barrier. In one more the two cells' lowest sites were unlike structures, 2.8 eV apart.", "In 11 random cases on flat metals, a wider cell changed barriers by a mean of 0.01 eV (3% of their mean size) and at most 0.07 eV, and adsorption energies by a mean of 0.04 eV (1% of their mean size) and at most 0.11 eV. In one more the two cells' lowest sites were unlike structures, 1.1 eV apart."], "meanings": "An adsorption energy is from the clean slab and the free atom, and is negative where the atom binds. A barrier for hopping is the highest saddle on the lowest route that was found from the adatom's lowest site to a copy of it, less that site's energy. A structure counts as rearranged, and not as a site, if an atom of the slab has left its place, or if the adatom lies over 2 Å below where it would touch the slab from above (by covalent radii).", "energies_eV": {"adsorption energy in the rearranged structure": {"r²SCAN+rVV10": -7.019, "PBEsol": -8.491, "RPBE": -7.042}}, "not_found": ["r²SCAN+rVV10 has no barrier for hopping in the easiest direction, as the starts that were followed sank or reacted on the learned potential. That is no proof that DFT has no site on the surface."], "agreement_between_methods": ["They agree on the sign of each energy that more than one of them gives."], "sites_and_saddles_in_r²SCAN+rVV10": {"rearranged structure": {"nearest_neighbours_A": "1 Al at 2.47, 1 Al at 2.57, 1 Al at 2.59, 1 Al at 2.63, 1 Al at 2.64, 1 Al at 2.67, 1 Al at 2.78, 1 Al at 2.84, 1 Al at 2.98, 1 Ir at 3.12", "height_over_the_clean_slab's_outermost_atom_A": -0.3, "most_displaced_atom_of_the_slab": "Al, by 1.88 Å, with its neighbours 1 Ir at 2.51, 2 Al at 2.62, 1 Mo at 2.64, 1 Al at 2.74 Å", "adatom's_Hirshfeld_moment_muB": 0.0, "change_in_the_work_function_eV": -0.23, "atoms_around_the_adatom_A": "Mo 0.00 0.00 0.00; Al 1.36 0.11 -2.06; Al -0.14 -2.32 1.10; Al -1.71 -0.05 -1.95; Al -2.41 -0.87 0.60; Al -1.92 1.70 0.63; Al 0.71 2.48 0.68; Al 2.50 -1.13 0.41; Al -0.17 -2.35 -1.59; Al -0.52 2.35 -1.76; Ir 2.83 1.31 -0.19; Al 2.07 2.95 -1.90; Al 2.60 -2.53 -2.02"}}, "clean_surface": {"work_function_eV": {"r²SCAN+rVV10": 4.21, "PBEsol": 4.18, "RPBE": 4.04}, "top_layer's_d_band_centre_from_the_Fermi_level_eV": {"r²SCAN+rVV10": {"Ir": -2.19}}}, "free_atom": {"moment_muB": {"r²SCAN+rVV10": 6.0, "PBEsol": 6.0, "RPBE": 6.0}}, "run_times": ["r²SCAN+rVV10 relaxation of a bulk metal in the DFT code (1 atoms): 7 s on 8 vCPUs (AMD EPYC).", "r²SCAN+rVV10 relaxation of a clean slab (64 atoms): 178 s on 16 vCPUs (AMD EPYC).", "search for sites and paths on the learned potential PET-MAD-S v1.6.0 (65 atoms): 351 s on 8 vCPUs (AMD EPYC).", "r²SCAN+rVV10 single points that steer the search in the DFT code, 5 runs (65 atoms): 13 to 30 s each on one H100.", "search for sites and paths on the learned potential PET-OMat-S v1.0.0, corrected to the DFT points so far, 3 runs (65 atoms): 34 to 154 s each on 8 vCPUs (AMD EPYC, Intel Xeon).", "r²SCAN+rVV10 points that settle a minimum, and its search for lower states, in the DFT code (65 atoms): 32 s on one H100.", "r²SCAN+rVV10 single point of a clean slab, with the search for lower states, in the DFT code (64 atoms): 479 s on 16 vCPUs (Intel Xeon).", "r²SCAN+rVV10 states of a free atom in the DFT code (1 atoms): 34 s on 8 vCPUs (AMD EPYC).", "PBEsol relaxation of a bulk metal in the DFT code (1 atoms): 5 s on 8 vCPUs (AMD EPYC).", "PBEsol relaxation of a clean slab, 2 runs (64 atoms): 12 to 97 s each on 16 vCPUs (AMD EPYC 9755).", "PBEsol single point of a clean slab, with the search for lower states, in the DFT code (64 atoms): 122 s on 16 vCPUs (AMD EPYC 9755).", "PBEsol states of a free atom in the DFT code (1 atoms): 10 s on 8 vCPUs (AMD EPYC).", "PBEsol points that settle a minimum, and its search for lower states, in the DFT code (65 atoms): 46 s on one H100.", "RPBE relaxation of a bulk metal in the DFT code (1 atoms): 6 s on 8 vCPUs (AMD EPYC).", "RPBE relaxation of a clean slab, 2 runs (64 atoms): 13 to 107 s each on 16 vCPUs (AMD EPYC 9755).", "RPBE single point of a clean slab, with the search for lower states, in the DFT code (64 atoms): 130 s on 16 vCPUs (AMD EPYC 9755).", "RPBE states of a free atom in the DFT code (1 atoms): 9 s on 8 vCPUs (AMD EPYC).", "RPBE points that settle a minimum, and its search for lower states, in the DFT code (65 atoms): 40 s on one H100."]}